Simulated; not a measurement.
{"material": "amorphous BScO₃ on 4H-SiC", "family": "amorphous insulators on GaN and silicon carbide", "design": {"channel": "4H-SiC", "host": "Sc", "guest": "B", "share": 0.5, "nitrogen": 0}, "what": "one periodic stack of amorphous BScO₃ and 4H-SiC(0001), with two interfaces", "formula": "Sc22B22C120H24O78Si120", "method": "Quenched from the melt with the learned potential PET-MAD, and partly relaxed in r²SCAN with the channel's inner planes held. The barriers use this stack's line-up, HSE06 edges for the channel, and dielectric-dependent PBE0 edges for the vibrating glass. The channel is two mirrored halves, whose backs are capped with hydrogen and face each other across a gap.", "check_against_measurements": {"summary": "Barriers for holes were compared with 18 photoemission values from three groups, mostly of simple oxides on GaN. A change of insulator within one group's values was 0.63 eV off, against 1.03 eV for predicting no change, but among the metal oxides alone it was hardly better than predicting no change. Barriers for electrons failed the same check (1.6 eV off, no better than no change), and oxynitrides, the interface's own dipole and the other properties are unchecked.", "properties": {"barrier for holes": {"bar": "missed, with an error in a change of 0.63 eV, where 0.5 was allowed and predicting no change gives 1.03", "least_change_taken_as_resolved": "0.65 eV"}}, "failed": {"barrier for electrons": "an error in a change of 1.63 eV, against a bar of 0.50 and 1.60 for predicting no change"}}, "known_limit": "Against 12 measured cases on GaN and SiC, ten of this method's conduction edges were within about 0.8 eV, as often high as low. MgO's was about 3 eV too low, and that of an oxide of Al and Ti 1.5 eV too high. So a change in the barrier for electrons between insulators was no better than predicting none.", "caveats": ["By our own rule, a cell is partly crystallised if its cations' strongest Bragg peak is over half a perfect crystal's. Glassy ones have 0.15 to 0.4 of it, and some lie between.", "The hybrid's gaps of these glasses can miss those of real films by about 2 eV either way. Silica's is 9.9 eV against a measured 8.9 (Afanas'ev and Stesmans, 2000), and MgO's barriers on GaN are 2.3 eV for holes and 0.1 for electrons, against a measured 1.2 and 2.8 (Supardan and colleagues, 2019)."], "quench_ps": 13.8, "partly_crystallised": false, "strongest_bragg_peak_of_the_cations": 0.184, "barriers_ev": {"electrons": 1.438, "holes": 2.912}, "r2scan_gap_at_one_k_point_ev": 2.368, "largest_force_left_ev_angstrom": 0.061, "structure_from_learned_potential": {"lattice_angstrom": [[9.228, 5.328, 0.0], [-9.228, 5.328, 0.0], [0.0, 0.0, 46.008]], "sites_fractional": [["Si", 0.0004, 0.5059, 0.5959], ["Si", 0.1685, 0.838, 0.5943], ["Si", 0.9987, 0.9992, 0.5952], ["Si", 0.1622, 0.3342, 0.5949], ["Si", 0.3272, 0.6662, 0.5936], ["Si", 0.3368, 0.1707, 0.5953], ["Si", 0.5007, 0.5042, 0.5956], ["Si", 0.6609, 0.8376, 0.5948], ["Si", 0.5028, 0.0012, 0.595], ["Si", 0.6595, 0.335, 0.5971], ["Si", 0.8365, 0.6803, 0.5974], ["Si", 0.8406, 0.1752, 0.5959], ["C", 0.1644, 0.6696, 0.5805], ["C", 0.3373, 0.0047, 0.5819], ["C", 0.1665, 0.1675, 0.5828], ["C", 0.3316, 0.4999, 0.5819], ["C", 0.496, 0.8337, 0.5806], ["C", 0.4993, 0.3375, 0.5813], ["C", 0.6674, 0.6729, 0.5826], ["C", 0.832, 0.0031, 0.5826], ["C", 0.6696, 0.172, 0.5833], ["C", 0.8293, 0.5048, 0.5848], ["C", 0.0012, 0.8365, 0.581], ["C", 0.0002, 0.3394, 0.5809], ["Si", 0.166, 0.6668, 0.5404], ["Si", 0.3342, 0.0008, 0.5409], ["Si", 0.1667, 0.1666, 0.5412], ["Si", 0.3329, 0.4996, 0.5408], ["Si", 0.4992, 0.8333, 0.5402], ["Si", 0.5, 0.3341, 0.5408], ["Si", 0.6672, 0.6679, 0.5412], ["Si", 0.833, 0.0005, 0.5411], ["Si", 0.6675, 0.1681, 0.5415], ["Si", 0.8322, 0.501, 0.542], ["Si", 0.9998, 0.8333, 0.5406], ["Si", 0.9999, 0.3346, 0.5406], ["C", 0.1667, 0.5, 0.5273], ["C", 0.3333, 0.8333, 0.5273], ["C", 0.1667, 1.0, 0.5273], ["C", 0.3333, 0.3333, 0.5273], ["C", 0.5, 0.6667, 0.5273], ["C", 0.5, 0.1667, 0.5273], ["C", 0.6667, 0.5, 0.5273], ["C", 0.8333, 0.8333, 0.5273], ["C", 0.6667, 1.0, 0.5273], ["C", 0.8333, 0.3333, 0.5273], ["C", 0.0, 0.6667, 0.5273], ["C", 0.0, 0.1667, 0.5273], ["Si", 0.1667, 0.5, 0.4862], ["Si", 0.3333, 0.8333, 0.4862], ["Si", 0.1667, 1.0, 0.4862], ["Si", 0.3333, 0.3333, 0.4862], ["Si", 0.5, 0.6667, 0.4862], ["Si", 0.5, 0.1667, 0.4862], ["Si", 0.6667, 0.5, 0.4862], ["Si", 0.8333, 0.8333, 0.4862], ["Si", 0.6667, 1.0, 0.4862], ["Si", 0.8333, 0.3333, 0.4862], ["Si", 0.0, 0.6667, 0.4862], ["Si", 0.0, 0.1667, 0.4862], ["C", 0.1667, 0.6667, 0.4725], ["C", 0.3333, 0.0, 0.4725], ["C", 0.1667, 0.1667, 0.4725], ["C", 0.3333, 0.5, 0.4725], ["C", 0.5, 0.8333, 0.4725], ["C", 0.5, 0.3333, 0.4725], ["C", 0.6667, 0.6667, 0.4725], ["C", 0.8333, 0.0, 0.4725], ["C", 0.6667, 0.1667, 0.4725], ["C", 0.8333, 0.5, 0.4725], ["C", 0.0, 0.8333, 0.4725], ["C", 0.0, 0.3333, 0.4725], ["Si", 0.1667, 0.6667, 0.4314], ["Si", 0.3333, 0.0, 0.4314], ["Si", 0.1667, 0.1667, 0.4314], ["Si", 0.3333, 0.5, 0.4314], ["Si", 0.5, 0.8333, 0.4314], ["Si", 0.5, 0.3333, 0.4314], ["Si", 0.6667, 0.6667, 0.4314], ["Si", 0.8333, 0.0, 0.4314], ["Si", 0.6667, 0.1667, 0.4314], ["Si", 0.8333, 0.5, 0.4314], ["Si", 0.0, 0.8333, 0.4314], ["Si", 0.0, 0.3333, 0.4314], ["C", 1.0, 0.5, 0.4179], ["C", 0.1667, 0.8333, 0.4179], ["C", 0.0, 0.0, 0.4179], ["C", 0.1667, 0.3333, 0.4179], ["C", 0.3333, 0.6667, 0.4179], ["C", 0.3333, 0.1667, 0.4179], ["C", 0.5, 0.5, 0.4179], ["C", 0.6667, 0.8333, 0.4179], ["C", 0.5, 1.0, 0.4179], ["C", 0.6667, 0.3333, 0.4179], ["C", 0.8333, 0.6667, 0.4179], ["C", 0.8333, 0.1667, 0.4179], ["Si", 1.0, 0.5, 0.3767], ["Si", 0.1667, 0.8333, 0.3767], ["Si", 0.0, 0.0, 0.3767], ["Si", 0.1667, 0.3333, 0.3767], ["Si", 0.3333, 0.6667, 0.3767], ["Si", 0.3333, 0.1667, 0.3767], ["Si", 0.5, 0.5, 0.3767], ["Si", 0.6667, 0.8333, 0.3767], ["Si", 0.5, 1.0, 0.3767], ["Si", 0.6667, 0.3333, 0.3767], ["Si", 0.8333, 0.6667, 0.3767], ["Si", 0.8333, 0.1667, 0.3767], ["C", 0.1667, 0.6667, 0.363], ["C", 0.3333, 0.0, 0.363], ["C", 0.1667, 0.1667, 0.363], ["C", 0.3333, 0.5, 0.363], ["C", 0.5, 0.8333, 0.363], ["C", 0.5, 0.3333, 0.363], ["C", 0.6667, 0.6667, 0.363], ["C", 0.8333, 0.0, 0.363], ["C", 0.6667, 0.1667, 0.363], ["C", 0.8333, 0.5, 0.363], ["C", 0.0, 0.8333, 0.363], ["C", 0.0, 0.3333, 0.363], ["H", 0.1667, 0.6667, 0.3398], ["H", 0.3333, 0.0, 0.3398], ["H", 0.1667, 0.1667, 0.3398], ["H", 0.3333, 0.5, 0.3398], ["H", 0.5, 0.8333, 0.3398], ["H", 0.5, 0.3333, 0.3398], ["H", 0.6667, 0.6667, 0.3398], ["H", 0.8333, 0.0, 0.3398], ["H", 0.6667, 0.1667, 0.3398], ["H", 0.8333, 0.5, 0.3398], ["H", 0.0, 0.8333, 0.3398], ["H", 0.0, 0.3333, 0.3398], ["Si", 0.0051, 0.5079, 0.9974], ["Si", 0.172, 0.8383, 0.001], ["Si", 0.0014, 0.0013, 0.0], ["Si", 0.1695, 0.3336, 0.9975], ["Si", 0.3357, 0.6706, 0.9991], ["Si", 0.3308, 0.1637, 0.002], ["Si", 0.5045, 0.5014, 1.0], ["Si", 0.6678, 0.8356, 0.9992], ["Si", 0.4949, 0.0032, 0.9997], ["Si", 0.6656, 0.339, 0.0004], ["Si", 0.8353, 0.6702, 0.9997], ["Si", 0.833, 0.1711, 0.9973], ["C", 0.1693, 0.6699, 0.0135], ["C", 0.3331, 0.0017, 0.016], ["C", 0.1662, 0.1683, 0.0139], ["C", 0.3358, 0.5016, 0.0121], ["C", 0.5018, 0.8379, 0.013], ["C", 0.4976, 0.3336, 0.0142], ["C", 0.6675, 0.6687, 0.0139], ["C", 0.8344, 0.0042, 0.0124], ["C", 0.6665, 0.1699, 0.0121], ["C", 0.8362, 0.5028, 0.013], ["C", 0.0027, 0.8357, 0.0137], ["C", 0.0022, 0.337, 0.0111], ["Si", 0.1669, 0.667, 0.0544], ["Si", 0.3332, 0.9999, 0.0557], ["Si", 0.1663, 0.167, 0.0547], ["Si", 0.3337, 0.5001, 0.0539], ["Si", 0.5002, 0.8341, 0.0542], ["Si", 0.4995, 0.3335, 0.055], ["Si", 0.6666, 0.667, 0.0546], ["Si", 0.8334, 0.0011, 0.054], ["Si", 0.6669, 0.1671, 0.054], ["Si", 0.8344, 0.5006, 0.0542], ["Si", 0.0005, 0.8337, 0.0546], ["Si", 0.0004, 0.334, 0.0534], ["C", 0.1667, 0.5, 0.0683], ["C", 0.3333, 0.8333, 0.0683], ["C", 0.1667, 1.0, 0.0683], ["C", 0.3333, 0.3333, 0.0683], ["C", 0.5, 0.6667, 0.0683], ["C", 0.5, 0.1667, 0.0683], ["C", 0.6667, 0.5, 0.0683], ["C", 0.8333, 0.8333, 0.0683], ["C", 0.6667, 1.0, 0.0683], ["C", 0.8333, 0.3333, 0.0683], ["C", 0.0, 0.6667, 0.0683], ["C", 0.0, 0.1667, 0.0683], ["Si", 0.1667, 0.5, 0.1095], ["Si", 0.3333, 0.8333, 0.1095], ["Si", 0.1667, 1.0, 0.1095], ["Si", 0.3333, 0.3333, 0.1095], ["Si", 0.5, 0.6667, 0.1095], ["Si", 0.5, 0.1667, 0.1095], ["Si", 0.6667, 0.5, 0.1095], ["Si", 0.8333, 0.8333, 0.1095], ["Si", 0.6667, 1.0, 0.1095], ["Si", 0.8333, 0.3333, 0.1095], ["Si", 0.0, 0.6667, 0.1095], ["Si", 0.0, 0.1667, 0.1095], ["C", 0.1667, 0.6667, 0.1232], ["C", 0.3333, 0.0, 0.1232], ["C", 0.1667, 0.1667, 0.1232], ["C", 0.3333, 0.5, 0.1232], ["C", 0.5, 0.8333, 0.1232], ["C", 0.5, 0.3333, 0.1232], ["C", 0.6667, 0.6667, 0.1232], ["C", 0.8333, 0.0, 0.1232], ["C", 0.6667, 0.1667, 0.1232], ["C", 0.8333, 0.5, 0.1232], ["C", 0.0, 0.8333, 0.1232], ["C", 0.0, 0.3333, 0.1232], ["Si", 0.1667, 0.6667, 0.1642], ["Si", 0.3333, 0.0, 0.1642], ["Si", 0.1667, 0.1667, 0.1642], ["Si", 0.3333, 0.5, 0.1642], ["Si", 0.5, 0.8333, 0.1642], ["Si", 0.5, 0.3333, 0.1642], ["Si", 0.6667, 0.6667, 0.1642], ["Si", 0.8333, 0.0, 0.1642], ["Si", 0.6667, 0.1667, 0.1642], ["Si", 0.8333, 0.5, 0.1642], ["Si", 0.0, 0.8333, 0.1642], ["Si", 0.0, 0.3333, 0.1642], ["C", 1.0, 0.5, 0.1777], ["C", 0.1667, 0.8333, 0.1777], ["C", 0.0, 0.0, 0.1777], ["C", 0.1667, 0.3333, 0.1777], ["C", 0.3333, 0.6667, 0.1777], ["C", 0.3333, 0.1667, 0.1777], ["C", 0.5, 0.5, 0.1777], ["C", 0.6667, 0.8333, 0.1777], ["C", 0.5, 1.0, 0.1777], ["C", 0.6667, 0.3333, 0.1777], ["C", 0.8333, 0.6667, 0.1777], ["C", 0.8333, 0.1667, 0.1777], ["Si", 1.0, 0.5, 0.2189], ["Si", 0.1667, 0.8333, 0.2189], ["Si", 0.0, 0.0, 0.2189], ["Si", 0.1667, 0.3333, 0.2189], ["Si", 0.3333, 0.6667, 0.2189], ["Si", 0.3333, 0.1667, 0.2189], ["Si", 0.5, 0.5, 0.2189], ["Si", 0.6667, 0.8333, 0.2189], ["Si", 0.5, 1.0, 0.2189], ["Si", 0.6667, 0.3333, 0.2189], ["Si", 0.8333, 0.6667, 0.2189], ["Si", 0.8333, 0.1667, 0.2189], ["C", 0.1667, 0.6667, 0.2326], ["C", 0.3333, 0.0, 0.2326], ["C", 0.1667, 0.1667, 0.2326], ["C", 0.3333, 0.5, 0.2326], ["C", 0.5, 0.8333, 0.2326], ["C", 0.5, 0.3333, 0.2326], ["C", 0.6667, 0.6667, 0.2326], ["C", 0.8333, 0.0, 0.2326], ["C", 0.6667, 0.1667, 0.2326], ["C", 0.8333, 0.5, 0.2326], ["C", 0.0, 0.8333, 0.2326], ["C", 0.0, 0.3333, 0.2326], ["H", 0.1667, 0.6667, 0.2559], ["H", 0.3333, 0.0, 0.2559], ["H", 0.1667, 0.1667, 0.2559], ["H", 0.3333, 0.5, 0.2559], ["H", 0.5, 0.8333, 0.2559], ["H", 0.5, 0.3333, 0.2559], ["H", 0.6667, 0.6667, 0.2559], ["H", 0.8333, 0.0, 0.2559], ["H", 0.6667, 0.1667, 0.2559], ["H", 0.8333, 0.5, 0.2559], ["H", 0.0, 0.8333, 0.2559], ["H", 0.0, 0.3333, 0.2559], ["O", 0.5198, 0.993, 0.6305], ["Sc", 0.3935, 0.2153, 0.7202], ["O", 0.3191, 0.013, 0.9239], ["O", 0.5003, 0.1885, 0.7962], ["O", 0.0092, 0.3085, 0.6735], ["O", 0.9289, 0.3335, 0.8047], ["O", 0.6929, 0.7482, 0.9115], ["O", 0.3741, 0.28, 0.7669], ["O", 0.9424, 0.8718, 0.6764], ["O", 0.9046, 0.2494, 0.9129], ["O", 0.2017, 0.9693, 0.7879], ["O", 0.7276, 0.2166, 0.8758], ["O", 0.0186, 0.5476, 0.7727], ["B", 0.6095, 0.4395, 0.9497], ["Sc", 0.1436, 0.1045, 0.7688], ["Sc", 0.336, 0.3474, 0.8644], ["O", 0.2232, 0.4815, 0.8766], ["O", 0.1862, 0.1429, 0.7221], ["B", 0.3491, 0.9096, 0.7318], ["O", 0.0918, 0.737, 0.6895], ["O", 0.1782, 0.3163, 0.9623], ["Sc", 0.151, 0.6841, 0.9351], ["O", 0.4271, 0.5244, 0.9009], ["O", 0.6216, 0.32, 0.6328], ["B", 0.0068, 0.2749, 0.6447], ["Sc", 0.0805, 0.9271, 0.7093], ["B", 0.485, 0.2535, 0.6464], ["Sc", 0.8134, 0.8645, 0.7785], ["O", 0.8492, 0.7219, 0.6328], ["O", 0.8344, 0.6793, 0.965], ["O", 0.5029, 0.5603, 0.6921], ["B", 0.3777, 0.1331, 0.906], ["B", 0.0239, 0.4423, 0.789], ["O", 0.69, 0.778, 0.8152], ["B", 0.0866, 0.4718, 0.8769], ["O", 0.3209, 0.0014, 0.7162], ["O", 0.9409, 0.6712, 0.7301], ["Sc", 0.2028, 0.5852, 0.7461], ["O", 0.9802, 0.3474, 0.8645], ["B", 0.9286, 0.8577, 0.6475], ["O", 0.3169, 0.1326, 0.9661], ["Sc", 0.0143, 0.728, 0.8758], ["O", 0.8285, 0.176, 0.9618], ["B", 0.4896, 0.2968, 0.7852], ["O", 0.0065, 0.9991, 0.9643], ["O", 0.0143, 0.7664, 0.9161], ["Sc", 0.5079, 0.779, 0.8042], ["B", 0.5504, 0.9001, 0.6455], ["O", 0.9895, 0.9826, 0.6305], ["Sc", 0.7621, 0.5497, 0.7556], ["O", 0.3013, 0.1593, 0.8425], ["B", 0.9691, 0.0659, 0.8812], ["Sc", 0.157, 0.6862, 0.6528], ["O", 0.4983, 0.1695, 0.8896], ["Sc", 0.4783, 0.527, 0.7617], ["O", 0.8695, 0.6928, 0.7908], ["O", 0.013, 0.5181, 0.6309], ["O", 0.6765, 0.6761, 0.7526], ["O", 0.5975, 0.4442, 0.7881], ["B", 0.3339, 0.0061, 0.9547], ["O", 0.3057, 0.2103, 0.9022], ["O", 0.0668, 0.0871, 0.8582], ["O", 0.1689, 0.4597, 0.7843], ["Sc", 0.6446, 0.476, 0.6862], ["B", 0.5279, 0.8614, 0.7531], ["O", 0.5952, 0.409, 0.7271], ["B", 0.3647, 0.5036, 0.7026], ["O", 0.0247, 0.5348, 0.9623], ["O", 0.5255, 0.4993, 0.9631], ["O", 0.1359, 0.3219, 0.6302], ["O", 0.8736, 0.1932, 0.6312], ["O", 0.4023, 0.5478, 0.8028], ["B", 0.173, 0.0481, 0.8524], ["O", 0.8168, 0.6427, 0.86], ["O", 0.6494, 0.918, 0.7697], ["Sc", 0.8745, 0.8289, 0.9357], ["O", 0.4073, 0.8694, 0.8185], ["B", 0.8634, 0.2304, 0.8828], ["O", 0.2634, 0.4854, 0.6809], ["O", 0.8685, 0.0993, 0.87], ["O", 0.5064, 0.5143, 0.6308], ["O", 0.4614, 0.0084, 0.9651], ["Sc", 0.9758, 0.2004, 0.8276], ["B", 0.3311, 0.5724, 0.8964], ["Sc", 0.0636, 0.7769, 0.7706], ["O", 0.2004, 0.3458, 0.8262], ["O", 0.4293, 0.7154, 0.7588], ["O", 0.4816, 0.2727, 0.6759], ["O", 0.6524, 0.3586, 0.9656], ["B", 0.2588, 0.4505, 0.806], ["O", 0.8473, 0.5357, 0.6865], ["B", 0.1116, 0.4179, 0.6897], ["O", 0.073, 0.5814, 0.8878], ["Sc", 0.5093, 0.6851, 0.9379], ["O", 0.9738, 0.0761, 0.7938], ["O", 0.1719, 0.8401, 0.6293], ["Sc", 0.4609, 0.6405, 0.655], ["Sc", 0.6436, 0.5722, 0.8894], ["O", 0.1519, 0.9123, 0.8525], ["O", 0.5297, 0.4773, 0.8512], ["O", 0.0835, 0.4776, 0.7122], ["Sc", 0.1616, 0.1572, 0.9387], ["O", 0.3399, 0.6853, 0.9106], ["O", 0.3398, 0.6731, 0.9638], ["Sc", 0.354, 0.0189, 0.8187], ["O", 0.4904, 0.942, 0.7356], ["O", 0.6316, 0.45, 0.9212], ["B", 0.6294, 0.1823, 0.8974], ["O", 0.3235, 0.4733, 0.7304], ["Sc", 0.7013, 0.6014, 0.8237], ["B", 0.9596, 0.64, 0.7016], ["O", 0.6303, 0.839, 0.6308], ["O", 0.9967, 0.9144, 0.7504], ["O", 0.6603, 0.1619, 0.9253], ["O", 0.3169, 0.6611, 0.6291], ["O", 0.3594, 0.1792, 0.6309], ["O", 0.4935, 0.8352, 0.6706], ["O", 0.9888, 0.0322, 0.908], ["B", 0.7981, 0.1975, 0.9339], ["O", 0.2018, 0.861, 0.9648], ["O", 0.2341, 0.7891, 0.7441], ["O", 0.6685, 0.8292, 0.9638]]}, "structure_after_r2scan": {"lattice_angstrom": [[9.228, 5.328, 0.0], [-9.228, 5.328, 0.0], [0.0, 0.0, 46.008]], "sites_fractional": [["Si", 0.9988, 0.5013, 0.5959], ["Si", 0.1671, 0.8347, 0.5949], ["Si", 0.9972, 0.9953, 0.5956], ["Si", 0.1619, 0.3311, 0.5947], ["Si", 0.3269, 0.6628, 0.594], ["Si", 0.335, 0.1669, 0.5951], ["Si", 0.5002, 0.5011, 0.5956], ["Si", 0.6606, 0.8344, 0.5949], ["Si", 0.5019, 0.9979, 0.5954], ["Si", 0.6586, 0.3316, 0.5972], ["Si", 0.8354, 0.6757, 0.5971], ["Si", 0.8398, 0.1717, 0.5959], ["C", 0.1638, 0.6668, 0.581], ["C", 0.336, 0.0011, 0.5823], ["C", 0.1653, 0.1642, 0.5829], ["C", 0.3312, 0.4973, 0.582], ["C", 0.4954, 0.8309, 0.5809], ["C", 0.4984, 0.3344, 0.5815], ["C", 0.6669, 0.67, 0.5826], ["C", 0.8314, 0.0003, 0.5827], ["C", 0.6686, 0.169, 0.5837], ["C", 0.8284, 0.5012, 0.5849], ["C", 0.0006, 0.8337, 0.5812], ["C", 0.9995, 0.3362, 0.5808], ["Si", 0.166, 0.6665, 0.5406], ["Si", 0.3339, 0.9999, 0.541], ["Si", 0.1664, 0.1659, 0.5412], ["Si", 0.3328, 0.4992, 0.5409], ["Si", 0.4989, 0.8328, 0.5404], ["Si", 0.4999, 0.3337, 0.5408], ["Si", 0.6671, 0.6674, 0.5412], ["Si", 0.8329, 0.9999, 0.5412], ["Si", 0.6673, 0.1675, 0.5415], ["Si", 0.832, 0.5002, 0.542], ["Si", 0.9999, 0.833, 0.5407], ["Si", 0.9999, 0.3341, 0.5406], ["C", 0.1667, 0.5, 0.5273], ["C", 0.3333, 0.8333, 0.5273], ["C", 0.1667, 1.0, 0.5273], ["C", 0.3333, 0.3333, 0.5273], ["C", 0.5, 0.6667, 0.5273], ["C", 0.5, 0.1667, 0.5273], ["C", 0.6667, 0.5, 0.5273], ["C", 0.8333, 0.8333, 0.5273], ["C", 0.6667, 1.0, 0.5273], ["C", 0.8333, 0.3333, 0.5273], ["C", 0.0, 0.6667, 0.5273], ["C", 0.0, 0.1667, 0.5273], ["Si", 0.1667, 0.5, 0.4862], ["Si", 0.3333, 0.8333, 0.4862], ["Si", 0.1667, 1.0, 0.4862], ["Si", 0.3333, 0.3333, 0.4862], ["Si", 0.5, 0.6667, 0.4862], ["Si", 0.5, 0.1667, 0.4862], ["Si", 0.6667, 0.5, 0.4862], ["Si", 0.8333, 0.8333, 0.4862], ["Si", 0.6667, 1.0, 0.4862], ["Si", 0.8333, 0.3333, 0.4862], ["Si", 0.0, 0.6667, 0.4862], ["Si", 0.0, 0.1667, 0.4862], ["C", 0.1667, 0.6667, 0.4725], ["C", 0.3333, 0.0, 0.4725], ["C", 0.1667, 0.1667, 0.4725], ["C", 0.3333, 0.5, 0.4725], ["C", 0.5, 0.8333, 0.4725], ["C", 0.5, 0.3333, 0.4725], ["C", 0.6667, 0.6667, 0.4725], ["C", 0.8333, 0.0, 0.4725], ["C", 0.6667, 0.1667, 0.4725], ["C", 0.8333, 0.5, 0.4725], ["C", 0.0, 0.8333, 0.4725], ["C", 0.0, 0.3333, 0.4725], ["Si", 0.1667, 0.6667, 0.4314], ["Si", 0.3333, 0.0, 0.4314], ["Si", 0.1667, 0.1667, 0.4314], ["Si", 0.3333, 0.5, 0.4314], ["Si", 0.5, 0.8333, 0.4314], ["Si", 0.5, 0.3333, 0.4314], ["Si", 0.6667, 0.6667, 0.4314], ["Si", 0.8333, 0.0, 0.4314], ["Si", 0.6667, 0.1667, 0.4314], ["Si", 0.8333, 0.5, 0.4314], ["Si", 0.0, 0.8333, 0.4314], ["Si", 0.0, 0.3333, 0.4314], ["C", 1.0, 0.5, 0.4179], ["C", 0.1667, 0.8333, 0.4179], ["C", 0.0, 0.0, 0.4179], ["C", 0.1667, 0.3333, 0.4179], ["C", 0.3333, 0.6667, 0.4179], ["C", 0.3333, 0.1667, 0.4179], ["C", 0.5, 0.5, 0.4179], ["C", 0.6667, 0.8333, 0.4179], ["C", 0.5, 1.0, 0.4179], ["C", 0.6667, 0.3333, 0.4179], ["C", 0.8333, 0.6667, 0.4179], ["C", 0.8333, 0.1667, 0.4179], ["Si", 1.0, 0.5, 0.3767], ["Si", 0.1667, 0.8333, 0.3767], ["Si", 0.0, 0.0, 0.3767], ["Si", 0.1667, 0.3333, 0.3767], ["Si", 0.3333, 0.6667, 0.3767], ["Si", 0.3333, 0.1667, 0.3767], ["Si", 0.5, 0.5, 0.3767], ["Si", 0.6667, 0.8333, 0.3767], ["Si", 0.5, 1.0, 0.3767], ["Si", 0.6667, 0.3333, 0.3767], ["Si", 0.8333, 0.6667, 0.3767], ["Si", 0.8333, 0.1667, 0.3767], ["C", 0.1667, 0.6667, 0.363], ["C", 0.3333, 0.0, 0.363], ["C", 0.1667, 0.1667, 0.363], ["C", 0.3333, 0.5, 0.363], ["C", 0.5, 0.8333, 0.363], ["C", 0.5, 0.3333, 0.363], ["C", 0.6667, 0.6667, 0.363], ["C", 0.8333, 0.0, 0.363], ["C", 0.6667, 0.1667, 0.363], ["C", 0.8333, 0.5, 0.363], ["C", 0.0, 0.8333, 0.363], ["C", 0.0, 0.3333, 0.363], ["H", 0.1667, 0.6667, 0.3398], ["H", 0.3333, 0.0, 0.3398], ["H", 0.1667, 0.1667, 0.3398], ["H", 0.3333, 0.5, 0.3398], ["H", 0.5, 0.8333, 0.3398], ["H", 0.5, 0.3333, 0.3398], ["H", 0.6667, 0.6667, 0.3398], ["H", 0.8333, 0.0, 0.3398], ["H", 0.6667, 0.1667, 0.3398], ["H", 0.8333, 0.5, 0.3398], ["H", 0.0, 0.8333, 0.3398], ["H", 0.0, 0.3333, 0.3398], ["Si", 0.0042, 0.5022, 0.9986], ["Si", 0.1715, 0.835, 0.0019], ["Si", 0.0002, 0.9962, 0.9998], ["Si", 0.1691, 0.3293, 0.9978], ["Si", 0.3369, 0.668, 0.9997], ["Si", 0.3307, 0.1602, 0.002], ["Si", 0.505, 0.4983, 0.0003], ["Si", 0.6655, 0.8318, 0.9997], ["Si", 0.496, 0.0002, 0.0007], ["Si", 0.666, 0.3354, 0.001], ["Si", 0.8353, 0.6658, 0.0005], ["Si", 0.8336, 0.1668, 0.9983], ["C", 0.1695, 0.6667, 0.0137], ["C", 0.3334, 0.9993, 0.0163], ["C", 0.1656, 0.1641, 0.0136], ["C", 0.3358, 0.4985, 0.012], ["C", 0.5012, 0.8351, 0.0136], ["C", 0.4972, 0.3302, 0.0142], ["C", 0.6677, 0.6658, 0.014], ["C", 0.834, 0.9999, 0.0124], ["C", 0.6674, 0.1672, 0.0125], ["C", 0.836, 0.4991, 0.0136], ["C", 0.0022, 0.8324, 0.0139], ["C", 0.0024, 0.3329, 0.0116], ["Si", 0.1671, 0.6666, 0.0546], ["Si", 0.3331, 0.9997, 0.0559], ["Si", 0.1661, 0.1661, 0.0546], ["Si", 0.3337, 0.4995, 0.054], ["Si", 0.5, 0.8337, 0.0545], ["Si", 0.4991, 0.3328, 0.055], ["Si", 0.6665, 0.6664, 0.0547], ["Si", 0.8334, 0.0001, 0.0541], ["Si", 0.6671, 0.1667, 0.0542], ["Si", 0.8343, 0.4998, 0.0545], ["Si", 0.0004, 0.8332, 0.0548], ["Si", 0.0005, 0.3332, 0.0536], ["C", 0.1667, 0.5, 0.0683], ["C", 0.3333, 0.8333, 0.0683], ["C", 0.1667, 1.0, 0.0683], ["C", 0.3333, 0.3333, 0.0683], ["C", 0.5, 0.6667, 0.0683], ["C", 0.5, 0.1667, 0.0683], ["C", 0.6667, 0.5, 0.0683], ["C", 0.8333, 0.8333, 0.0683], ["C", 0.6667, 1.0, 0.0683], ["C", 0.8333, 0.3333, 0.0683], ["C", 0.0, 0.6667, 0.0683], ["C", 0.0, 0.1667, 0.0683], ["Si", 0.1667, 0.5, 0.1095], ["Si", 0.3333, 0.8333, 0.1095], ["Si", 0.1667, 1.0, 0.1095], ["Si", 0.3333, 0.3333, 0.1095], ["Si", 0.5, 0.6667, 0.1095], ["Si", 0.5, 0.1667, 0.1095], ["Si", 0.6667, 0.5, 0.1095], ["Si", 0.8333, 0.8333, 0.1095], ["Si", 0.6667, 1.0, 0.1095], ["Si", 0.8333, 0.3333, 0.1095], ["Si", 0.0, 0.6667, 0.1095], ["Si", 0.0, 0.1667, 0.1095], ["C", 0.1667, 0.6667, 0.1232], ["C", 0.3333, 0.0, 0.1232], ["C", 0.1667, 0.1667, 0.1232], ["C", 0.3333, 0.5, 0.1232], ["C", 0.5, 0.8333, 0.1232], ["C", 0.5, 0.3333, 0.1232], ["C", 0.6667, 0.6667, 0.1232], ["C", 0.8333, 0.0, 0.1232], ["C", 0.6667, 0.1667, 0.1232], ["C", 0.8333, 0.5, 0.1232], ["C", 0.0, 0.8333, 0.1232], ["C", 0.0, 0.3333, 0.1232], ["Si", 0.1667, 0.6667, 0.1642], ["Si", 0.3333, 0.0, 0.1642], ["Si", 0.1667, 0.1667, 0.1642], ["Si", 0.3333, 0.5, 0.1642], ["Si", 0.5, 0.8333, 0.1642], ["Si", 0.5, 0.3333, 0.1642], ["Si", 0.6667, 0.6667, 0.1642], ["Si", 0.8333, 0.0, 0.1642], ["Si", 0.6667, 0.1667, 0.1642], ["Si", 0.8333, 0.5, 0.1642], ["Si", 0.0, 0.8333, 0.1642], ["Si", 0.0, 0.3333, 0.1642], ["C", 1.0, 0.5, 0.1777], ["C", 0.1667, 0.8333, 0.1777], ["C", 0.0, 0.0, 0.1777], ["C", 0.1667, 0.3333, 0.1777], ["C", 0.3333, 0.6667, 0.1777], ["C", 0.3333, 0.1667, 0.1777], ["C", 0.5, 0.5, 0.1777], ["C", 0.6667, 0.8333, 0.1777], ["C", 0.5, 1.0, 0.1777], ["C", 0.6667, 0.3333, 0.1777], ["C", 0.8333, 0.6667, 0.1777], ["C", 0.8333, 0.1667, 0.1777], ["Si", 1.0, 0.5, 0.2189], ["Si", 0.1667, 0.8333, 0.2189], ["Si", 0.0, 0.0, 0.2189], ["Si", 0.1667, 0.3333, 0.2189], ["Si", 0.3333, 0.6667, 0.2189], ["Si", 0.3333, 0.1667, 0.2189], ["Si", 0.5, 0.5, 0.2189], ["Si", 0.6667, 0.8333, 0.2189], ["Si", 0.5, 1.0, 0.2189], ["Si", 0.6667, 0.3333, 0.2189], ["Si", 0.8333, 0.6667, 0.2189], ["Si", 0.8333, 0.1667, 0.2189], ["C", 0.1667, 0.6667, 0.2326], ["C", 0.3333, 0.0, 0.2326], ["C", 0.1667, 0.1667, 0.2326], ["C", 0.3333, 0.5, 0.2326], ["C", 0.5, 0.8333, 0.2326], ["C", 0.5, 0.3333, 0.2326], ["C", 0.6667, 0.6667, 0.2326], ["C", 0.8333, 0.0, 0.2326], ["C", 0.6667, 0.1667, 0.2326], ["C", 0.8333, 0.5, 0.2326], ["C", 0.0, 0.8333, 0.2326], ["C", 0.0, 0.3333, 0.2326], ["H", 0.1667, 0.6667, 0.2559], ["H", 0.3333, 0.0, 0.2559], ["H", 0.1667, 0.1667, 0.2559], ["H", 0.3333, 0.5, 0.2559], ["H", 0.5, 0.8333, 0.2559], ["H", 0.5, 0.3333, 0.2559], ["H", 0.6667, 0.6667, 0.2559], ["H", 0.8333, 0.0, 0.2559], ["H", 0.6667, 0.1667, 0.2559], ["H", 0.8333, 0.5, 0.2559], ["H", 0.0, 0.8333, 0.2559], ["H", 0.0, 0.3333, 0.2559], ["O", 0.5182, 0.9872, 0.6311], ["Sc", 0.399, 0.1822, 0.7198], ["O", 0.3262, 0.9994, 0.9243], ["O", 0.5055, 0.1443, 0.798], ["O", 0.0112, 0.2947, 0.6736], ["O", 0.9411, 0.2853, 0.8047], ["O", 0.7087, 0.735, 0.9138], ["O", 0.3799, 0.2318, 0.7673], ["O", 0.9526, 0.8559, 0.6762], ["O", 0.8982, 0.1843, 0.913], ["O", 0.2075, 0.922, 0.7894], ["O", 0.7194, 0.148, 0.876], ["O", 0.0612, 0.5205, 0.7792], ["B", 0.6089, 0.432, 0.95], ["Sc", 0.1518, 0.0551, 0.7689], ["Sc", 0.3445, 0.3149, 0.8642], ["O", 0.2104, 0.422, 0.8805], ["O", 0.1921, 0.1071, 0.7225], ["B", 0.3605, 0.8728, 0.7331], ["O", 0.0903, 0.7026, 0.6919], ["O", 0.1789, 0.3088, 0.9626], ["Sc", 0.1685, 0.6743, 0.9395], ["O", 0.4394, 0.5243, 0.8989], ["O", 0.6197, 0.314, 0.6334], ["B", 0.0071, 0.2678, 0.6444], ["Sc", 0.0918, 0.9004, 0.7081], ["B", 0.4813, 0.2386, 0.6461], ["Sc", 0.8215, 0.8168, 0.7786], ["O", 0.8486, 0.7119, 0.6328], ["O", 0.8364, 0.6691, 0.9657], ["O", 0.51, 0.5446, 0.691], ["B", 0.3875, 0.1184, 0.9064], ["B", 0.0434, 0.3932, 0.7901], ["O", 0.6977, 0.7304, 0.8151], ["B", 0.0776, 0.4119, 0.8723], ["O", 0.332, 0.9679, 0.7187], ["O", 0.9524, 0.5998, 0.7344], ["Sc", 0.2175, 0.5453, 0.7478], ["O", 0.975, 0.2742, 0.8642], ["B", 0.9318, 0.8471, 0.6472], ["O", 0.3155, 0.1254, 0.9659], ["Sc", 0.0245, 0.688, 0.8741], ["O", 0.8347, 0.1678, 0.9628], ["B", 0.4953, 0.2503, 0.7857], ["O", 0.0072, 0.9888, 0.9637], ["O", 0.0273, 0.7238, 0.915], ["Sc", 0.5146, 0.7296, 0.8047], ["B", 0.5496, 0.8941, 0.6457], ["O", 0.9863, 0.9739, 0.631], ["Sc", 0.7631, 0.5033, 0.7555], ["O", 0.3094, 0.1221, 0.8435], ["B", 0.9735, 0.012, 0.8798], ["Sc", 0.155, 0.6748, 0.6522], ["O", 0.5071, 0.1493, 0.8899], ["Sc", 0.4872, 0.4819, 0.7599], ["O", 0.8748, 0.6441, 0.7906], ["O", 0.0095, 0.5083, 0.6311], ["O", 0.6861, 0.6365, 0.7526], ["O", 0.6037, 0.3975, 0.7878], ["B", 0.3354, 0.9987, 0.9553], ["O", 0.3186, 0.1988, 0.903], ["O", 0.0642, 0.0292, 0.856], ["O", 0.175, 0.3873, 0.7818], ["Sc", 0.6428, 0.4524, 0.6845], ["B", 0.5394, 0.8216, 0.7541], ["O", 0.5886, 0.3813, 0.7267], ["B", 0.3715, 0.4788, 0.7016], ["O", 0.025, 0.5228, 0.9635], ["O", 0.5273, 0.4957, 0.9631], ["O", 0.1368, 0.3177, 0.6301], ["O", 0.8734, 0.1881, 0.6313], ["O", 0.4079, 0.4973, 0.802], ["B", 0.1819, 0.0063, 0.8516], ["O", 0.8246, 0.6216, 0.8611], ["O", 0.6596, 0.8752, 0.771], ["Sc", 0.9006, 0.8069, 0.9343], ["O", 0.4164, 0.8227, 0.8191], ["B", 0.8556, 0.16, 0.8829], ["O", 0.2678, 0.4719, 0.6816], ["O", 0.8612, 0.0305, 0.87], ["O", 0.5065, 0.5093, 0.6309], ["O", 0.4626, 0.0039, 0.9662], ["Sc", 0.9787, 0.1457, 0.8275], ["B", 0.3193, 0.538, 0.8966], ["Sc", 0.0737, 0.7277, 0.7716], ["O", 0.2061, 0.3024, 0.8273], ["O", 0.4417, 0.6736, 0.759], ["O", 0.4781, 0.2469, 0.6761], ["O", 0.6519, 0.3532, 0.9661], ["B", 0.2659, 0.3949, 0.805], ["O", 0.8425, 0.5104, 0.6889], ["B", 0.1156, 0.3957, 0.6908], ["O", 0.0621, 0.5269, 0.8716], ["Sc", 0.5172, 0.6767, 0.9378], ["O", 0.9828, 0.0249, 0.7936], ["O", 0.1678, 0.8322, 0.6302], ["Sc", 0.4642, 0.6358, 0.6554], ["Sc", 0.6497, 0.562, 0.8894], ["O", 0.17, 0.8738, 0.8521], ["O", 0.5391, 0.4448, 0.8519], ["O", 0.0865, 0.4382, 0.7157], ["Sc", 0.162, 0.1497, 0.9389], ["O", 0.3111, 0.6448, 0.91], ["O", 0.3427, 0.6709, 0.9641], ["Sc", 0.3614, 0.9717, 0.8201], ["O", 0.5016, 0.9043, 0.7374], ["O", 0.6296, 0.439, 0.9214], ["B", 0.6329, 0.1501, 0.8975], ["O", 0.3326, 0.4319, 0.7289], ["Sc", 0.7117, 0.5561, 0.8244], ["B", 0.9623, 0.5982, 0.7046], ["O", 0.6298, 0.8338, 0.6311], ["O", 0.0089, 0.8642, 0.7493], ["O", 0.6703, 0.1546, 0.9261], ["O", 0.3173, 0.6547, 0.6297], ["O", 0.3557, 0.1709, 0.6309], ["O", 0.495, 0.829, 0.671], ["O", 0.0104, 0.9971, 0.9067], ["B", 0.8011, 0.1693, 0.9343], ["O", 0.2019, 0.8554, 0.9657], ["O", 0.2472, 0.7491, 0.7446], ["O", 0.6548, 0.8206, 0.9646]]}, "definitions": "The barrier for holes is the channel's valence edge less the insulator's, and that for electrons is the insulator's conduction edge less the channel's. By our own rule, the glass's valence edge passes over one filled level for every 20 anions, which in oxides usually puts it 0.2 to 0.7 eV under the highest, and with nitrogen can put it further. Its conduction edge passes over up to as many empty levels that are spread over fewer than ten atoms.", "run_times": ["r²SCAN and HSE06 on the channel's crystal (8 atoms): 8 s on 16 vCPUs (Intel Xeon).", "melt, quench and vibrations of the glass with PET-MAD, 6 runs (120 atoms): 2,685 to 4,186 s each on 4 vCPUs (AMD EPYC).", "r²SCAN relaxation of the glass in the DFT code, 6 runs (120 atoms): 204 to 570 s each on 16 vCPUs (AMD EPYC, Intel Xeon).", "levels of the glass in the DFT code, once with HSE06 and twice with dielectric-dependent PBE0, 6 runs (120 atoms): 371 to 1,030 s each on 16 vCPUs (AMD EPYC, Intel Xeon).", "melt and quench of the insulator on the channel with PET-MAD, 10 runs (290 atoms): 714 to 3,155 s each on 16 vCPUs (AMD EPYC, Intel Xeon).", "r²SCAN relaxation of the stack in the DFT code, 10 runs (386 atoms): 198 to 707 s each on 16 vCPUs (AMD EPYC, Intel Xeon)."]}